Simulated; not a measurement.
{"formula": "Mg2GeSe4", "space_group": "Pnma", "property": "band gap under pressure", "method": {"name": "r²SCAN, from cells of slightly less and more volume with the shape and atoms relaxed, at 0 K", "program": "dft", "known_error": "In our tests of r²SCAN on nine mostly stiff crystals without moments, the gap's dE/d ln V was on average 1.0 eV from the measured one and its dE/dP 7 meV per GPa, though a soft crystal's error per GPa can be many times that."}, "notes": ["The remaining notes are on the crystal's structure and ground state.", "The gap in r²SCAN is typically 20 to 30% too narrow, by our tests."], "caution": "Some of these results are doubtful; see the notes after them.", "values": {"gap_slope_with_pressure_meV_per_GPa": -15.4, "gap_slope_with_log_volume_eV": 0.73, "least_direct_gap_slope_with_log_volume_eV": 0.99, "hydrostatic_bulk_modulus_GPa": 47.3}, "structure": {"cell": {"a": 13.503, "b": 7.856, "c": 6.341}, "sites": [["Mg", "4a", 0, 0, 0], ["Mg", "4c", 0.2312, 0.25, 0.4968], ["Ge", "4c", 0.4116, 0.25, 0.9108], ["Se", "4c", 0.0709, 0.25, 0.748], ["Se", "4c", 0.4073, 0.25, 0.2787], ["Se", "8d", 0.168, 0.5157, 0.2458]], "relaxed_in": "r²SCAN", "starting_structure": "a calculated one from the Materials Project"}, "ground_state": {"method": "r²SCAN", "program": "dft", "energy_above_hull_meV_per_atom": 0, "band_gap_eV": 1.87, "magnetic_order": "none"}, "notes_on_the_results": {"notes": ["With 2% less and more volume (steps of 0.02 in ln V), and the shape and atoms relaxed, the pressure changes by +0.99 and −0.90 GPa, which is a bulk modulus of 47.3 GPa. Each 1% of volume changes a by 0.37%, b by 0.40% and c by 0.23%.", "The r²SCAN gap changes by −14 meV when squeezed and by +15 meV when stretched, so dE/d ln V is 0.73 eV and dE/dP is −15.4 meV per GPa.", "The least direct gap changes by −21 meV when squeezed and by +19 meV when stretched, so its dE/d ln V is 0.99 eV and its dE/dP is −20.9 meV per GPa.", "A slope of under 1 eV in the volume is within the method's error, so even its sign is unsure.", "The remaining notes are on the crystal's structure and ground state.", "Learned potentials relaxed some other structures of this formula and put them higher, and DFT didn't calculate them, so one may still be lower."]}, "run_times": {"this_property": ["r²SCAN relaxation in a fixed cell, 6 runs (28 atoms, 72 k-points): from 26 s (1 step) to 57 s (5 steps) on 16 vCPUs (AMD EPYC), summing to 3.9 min.", "r²SCAN single point with band energies, 3 runs (28 atoms, 18 k-points, bands at 35 k-points): 22 to 24 s each on 16 vCPUs (AMD EPYC), summing to 69 s.", "Together these used 81 vCPU-minutes."]}}